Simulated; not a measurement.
{"material": "amorphous SiO₂/largely crystalline HfO₂ with an oxide layer of 50% In and 50% La, at 10.9×10¹⁴ cations/cm²", "family": "thinner and thicker dipole layers between amorphous silica and largely crystalline hafnia", "design": {"dopant": "In", "codopant": "La", "share": 50, "cations": 12}, "added_cations_1e14_per_cm2": {"In": 5.44, "La": 5.44}, "method": "Learned potentials made this structure. NEP89 quenched the two films, and PET-MAD relaxed them, and then, with every mass set to 25 u, melted the middle of the stack at 5000 K, held it at 3200 K for 4.5 ps, cooled it to 1400 K in 9 ps and then to 100 K, and relaxed it. r²SCAN at 500 eV (PAW, Γ point, dipole correction) then relaxed it for up to 12 steps, towards 0.12 eV/Å. Atoms tagged 0 stayed where the potentials put them, and those tagged 2 moved as one body. The undoped stacks' and crystalline oxides' values were calculated beforehand in the DFT code, with the same PAW files. A threshold shift is the vacuum step of a blank, which is the same stack with a layer of HfO₂, less this stack's. The blank's layer has as many cations as this one. What HSE06 adds to the blank is taken from a blank with eight. No cell was tested for whether bonds still join the silica to the hafnia.", "check_against_measurements": "At this dose the method failed its check. With La, Al and Y, mean shifts from the blank were 0.37 V off, where predicting no shift gives 0.29, though the three came out in the measured order. From the stack with no layer, which wasn't the check's zero, they were 0.20 V off. The measured values were interpolated or scaled from other doses, and the other elements and quantities are unchecked at this one. No measured shift was compared for In. Measured with La alone, in other stacks: −55 mV for each 10¹⁴/cm² (Suarez-Segovia et al., IEEE Electron Device Letters), and −0.35 V from a cap of unknown dose (Sato et al., VLSI Symposium 2008).", "limits": "There is no silicon channel, gate metal or fixed charge, and the layer was put at the interface by hand. The potentials have no explicit long-range electrostatics. PET-MAD's energies favour large dipoles more than r²SCAN's do, so it probably exaggerates differences between layers. The slab's free faces can set its gap. The melt's height is fixed by an assumed volume for each oxide, which the added thickness mostly repeats.", "note": "This is one small glass. Its step scatters from glass to glass by 0.6 to 1.2 V, depending on the layer, so only the mean of many is a prediction. A state's shares are as the DFT code divides it among the atoms, and another division would give other shares.", "zero_of_the_shifts": "The blank only adds HfO₂ to HfO₂, which should shift nothing, yet its vacuum step lies 0.41 ± 0.05 V from that of the stack with no layer, for an unknown cause. So the zero of these shifts is unsure by about that much, and those from the blank were mostly more negative than the measured ones.", "threshold_shift_of_all_cells_V": {"mean": -0.712, "standard_error": 0.066, "cells": 126, "mean_from_the_stack_with_no_layer": -0.309}, "r2SCAN": {"vacuum_step_hafnia_less_silica_eV": -0.518, "slab_gap_eV": 3.108, "highest_filled_state_shares": {"Si": 0.01, "O": 0.96, "Hf": 0.01, "La": 0.0, "In": 0.03}, "lowest_empty_state_shares": {"Si": 0.02, "O": 0.57, "Hf": 0.05, "La": 0.1, "In": 0.26}, "threshold_shift_V": -1.208, "largest_force_left_eV_per_angstrom": 0.101, "dopants": {"In": {"effective_coordination_number": 5.43, "oxygen_bond_angstrom": 2.165, "share_of_its_oxygens_on_Si": 0.2, "share_of_its_oxygens_on_Hf": 0.68}, "La": {"effective_coordination_number": 5.64, "oxygen_bond_angstrom": 2.435, "share_of_its_oxygens_on_Si": 0.39, "share_of_its_oxygens_on_Hf": 0.61}}, "Si_O_Si_bridges": 40, "oxygens_on_one_Si": 16, "O_O_bonds": 0}, "structure_from_the_learned_potentials": {"cell_angstrom": [10.5, 10.5, 31.0], "elements": "Si Si O O O O Si Si O Si Si Si O O Si O O O O O Si Si Si O Si Si O O Si Si O Si O O O O O Si Si O O O O O O O O O O O Si O Si O O O Si O O O Si O O O O O O O O Si Si O O O O O O O O Hf Hf O Hf Hf O O Hf O O Hf Hf O O O Hf O O O O O O O Hf O O Hf Hf Hf Hf O O Hf Hf O O O Hf Hf O O O O O O Hf O O Hf Hf O O O O Hf O O Hf O O O Hf O Hf O La O In O O O In O La O O O La O La In O O In O In O O O La O O In La O", "tags": "010100010111011111010101011000001110111100011011101101011010000110011010122222112222222112211212121211111112222112212221112122121212211111221111111111111111111111111111111111", "positions_angstrom": [[0.085, 1.847, 6.462], [1.092, 8.22, 9.516], [5.733, 1.923, 9.124], [0.384, 1.167, 11.379], [9.48, 2.924, 5.831], [9.494, 8.159, 6.402], [8.336, 3.964, 6.457], [0.983, 10.269, 11.958], [6.788, 7.422, 6.172], [3.139, 4.002, 11.354], [6.876, 2.022, 10.244], [2.751, 9.569, 16.374], [6.843, 3.628, 5.883], [3.159, 5.565, 10.891], [4.323, 6.697, 11.172], [4.025, 3.761, 12.695], [5.717, 5.886, 11.207], [10.244, 9.373, 12.654], [8.656, 5.58, 6.353], [8.769, 7.428, 13.486], [0.212, 9.227, 6.753], [0.214, 2.791, 11.552], [4.4, 2.756, 8.729], [9.852, 3.163, 12.875], [8.275, 7.118, 6.834], [8.763, 7.18, 9.946], [1.472, 9.181, 10.792], [4.267, 8.167, 5.39], [3.259, 9.254, 6.141], [3.869, 7.798, 8.509], [1.657, 8.867, 6.029], [5.261, 3.991, 6.144], [7.171, 2.284, 16.994], [8.262, 5.781, 10.548], [1.18, 9.992, 16.183], [4.216, 2.88, 5.519], [3.89, 7.278, 12.62], [6.823, 0.788, 13.036], [7.074, 5.031, 11.355], [3.641, 3.162, 10.07], [1.594, 2.156, 5.913], [10.28, 0.24, 6.266], [2.362, 7.375, 8.937], [4.567, 7.796, 9.979], [2.098, 10.425, 13.083], [8.092, 7.309, 8.454], [8.307, 1.626, 9.589], [3.843, 0.241, 16.164], [6.905, 3.548, 10.766], [3.715, 9.208, 7.711], [8.889, 2.86, 14.164], [8.346, 8.38, 10.999], [5.203, 6.975, 6.07], [8.769, 4.266, 15.079], [8.313, 3.641, 8.038], [6.549, 1.011, 11.462], [8.73, 8.755, 12.543], [0.012, 2.103, 8.063], [10.396, 7.185, 9.913], [4.516, 6.73, 7.509], [3.172, 1.799, 6.19], [5.078, 5.465, 5.444], [3.427, 1.845, 7.801], [1.661, 3.469, 11.739], [10.034, 3.424, 10.22], [3.462, 0.288, 5.633], [4.916, 3.97, 7.756], [5.503, 0.505, 13.905], [7.556, 2.116, 13.61], [9.313, 2.744, 8.932], [4.62, 4.42, 17.114], [0.502, 9.185, 8.371], [8.492, 4.104, 19.833], [4.46, 4.25, 23.797], [1.983, 2.495, 25.554], [4.792, 6.0, 25.608], [10.042, 2.492, 25.609], [1.983, 5.997, 25.555], [1.064, 7.099, 16.367], [7.686, 6.055, 14.534], [3.349, 9.496, 24.082], [7.232, 9.498, 25.553], [5.937, 7.746, 25.183], [0.686, 4.242, 25.184], [4.46, 0.748, 23.798], [1.932, 7.747, 23.596], [0.685, 7.743, 25.183], [8.317, 7.967, 19.719], [0.417, 0.577, 19.842], [0.688, 0.743, 25.184], [8.6, 9.496, 24.081], [0.658, 5.967, 21.292], [5.852, 6.041, 21.941], [9.712, 0.744, 23.796], [4.434, 2.603, 20.032], [7.182, 7.743, 23.596], [3.174, 4.323, 20.117], [1.983, 9.495, 25.554], [3.114, 1.016, 19.871], [7.234, 5.998, 25.556], [2.091, 5.592, 14.34], [3.037, 9.488, 21.809], [7.122, 4.213, 21.486], [6.187, 9.243, 17.556], [5.925, 9.469, 21.418], [1.757, 7.756, 21.506], [1.815, 4.272, 21.557], [3.349, 5.999, 24.082], [5.935, 0.746, 25.184], [4.791, 9.496, 25.608], [7.23, 2.495, 25.553], [2.085, 6.902, 18.19], [9.684, 9.517, 20.298], [10.043, 5.994, 25.606], [1.932, 4.246, 23.598], [9.213, 10.389, 17.455], [8.599, 2.493, 24.082], [8.6, 5.994, 24.081], [4.789, 2.499, 25.61], [8.4, 9.442, 21.94], [3.097, 2.485, 21.966], [8.293, 0.617, 19.917], [9.71, 4.242, 23.798], [8.33, 2.458, 21.925], [3.349, 2.498, 24.081], [7.182, 0.745, 23.597], [0.837, 5.38, 18.496], [5.934, 4.247, 25.185], [0.077, 1.262, 16.664], [7.18, 4.247, 23.598], [8.364, 6.013, 21.787], [1.932, 0.748, 23.597], [9.71, 7.745, 23.794], [7.04, 7.741, 21.442], [0.45, 8.015, 19.331], [5.775, 1.002, 19.603], [6.912, 0.789, 21.464], [0.663, 2.692, 21.298], [4.461, 7.748, 23.795], [10.042, 9.493, 25.608], [1.826, 0.79, 21.388], [3.105, 6.041, 22.053], [4.504, 5.88, 20.513], [5.739, 7.32, 19.69], [5.647, 8.987, 15.198], [3.305, 8.48, 15.247], [7.942, 3.98, 17.706], [3.059, 7.355, 19.942], [4.31, 3.96, 15.56], [4.427, 3.127, 18.041], [7.199, 0.568, 18.011], [3.506, 5.624, 17.477], [3.448, 1.83, 14.521], [1.657, 2.383, 15.943], [6.113, 5.183, 17.184], [2.91, 8.816, 17.791], [4.397, 9.54, 19.589], [10.004, 2.797, 17.842], [9.735, 8.247, 17.006], [6.857, 7.141, 17.946], [5.769, 4.379, 19.965], [5.807, 2.501, 21.636], [4.144, 5.414, 14.018], [0.545, 9.367, 21.729], [9.645, 2.325, 19.976], [7.406, 4.967, 12.909], [5.779, 6.566, 14.539], [8.682, 5.99, 17.86], [1.762, 7.747, 13.806], [7.701, 7.604, 15.96], [9.613, 1.739, 15.069], [9.639, 6.028, 19.823], [0.992, 4.559, 16.276], [7.666, 9.844, 13.175]]}, "structure_after_r2SCAN": {"cell_angstrom": [10.5, 10.5, 31.0], "elements": "Si Si O O O O Si Si O Si Si Si O O Si O O O O O Si Si Si O Si Si O O Si Si O Si O O O O O Si Si O O O O O O O O O O O Si O Si O O O Si O O O Si O O O O O O O O Si Si O O O O O O O O Hf Hf O Hf Hf O O Hf O O Hf Hf O O O Hf O O O O O O O Hf O O Hf Hf Hf Hf O O Hf Hf O O O Hf Hf O O O O O O Hf O O Hf Hf O O O O Hf O O Hf O O O Hf O Hf O La O In O O O In O La O O O La O La In O O In O In O O O La O O In La O", "tags": "010100010111011111010101011000001110111100011011101101011010000110011010122222112222222112211212121211111112222112212221112122121212211111221111111111111111111111111111111111", "positions_angstrom": [[0.085, 1.847, 6.462], [1.085, 8.203, 9.502], [5.733, 1.923, 9.124], [0.389, 1.141, 11.332], [9.48, 2.924, 5.831], [9.494, 8.159, 6.402], [8.336, 3.964, 6.457], [1.01, 10.263, 11.934], [6.788, 7.422, 6.172], [3.156, 4.005, 11.315], [6.917, 1.972, 10.205], [2.986, 9.552, 16.168], [6.843, 3.628, 5.883], [3.193, 5.563, 10.834], [4.408, 6.648, 11.09], [4.11, 3.744, 12.593], [5.766, 5.788, 11.098], [10.314, 9.338, 12.672], [8.656, 5.58, 6.353], [8.888, 7.304, 13.466], [0.212, 9.227, 6.753], [0.253, 2.766, 11.516], [4.4, 2.756, 8.729], [9.922, 3.144, 12.84], [8.275, 7.118, 6.834], [8.784, 7.135, 9.936], [1.472, 9.141, 10.785], [4.267, 8.167, 5.39], [3.259, 9.254, 6.141], [3.869, 7.798, 8.509], [1.657, 8.867, 6.029], [5.261, 3.991, 6.144], [7.576, 2.186, 16.721], [8.307, 5.727, 10.537], [1.41, 9.935, 15.97], [4.216, 2.88, 5.519], [4.036, 7.253, 12.53], [6.944, 0.7, 12.949], [7.133, 4.967, 11.354], [3.609, 3.145, 10.037], [1.594, 2.156, 5.913], [10.28, 0.24, 6.266], [2.362, 7.375, 8.937], [4.622, 7.785, 9.939], [2.175, 10.472, 12.989], [8.092, 7.309, 8.454], [8.329, 1.583, 9.512], [4.035, 0.255, 16.008], [6.993, 3.471, 10.788], [3.715, 9.208, 7.711], [9.016, 2.729, 14.131], [8.415, 8.326, 11.007], [5.203, 6.975, 6.07], [8.924, 4.128, 15.039], [8.313, 3.641, 8.038], [6.666, 0.896, 11.378], [8.825, 8.642, 12.561], [0.012, 2.103, 8.063], [10.416, 7.13, 9.856], [4.516, 6.73, 7.509], [3.172, 1.799, 6.19], [5.078, 5.465, 5.444], [3.427, 1.845, 7.801], [1.691, 3.457, 11.707], [10.04, 3.414, 10.211], [3.462, 0.288, 5.633], [4.916, 3.97, 7.756], [5.588, 0.464, 13.76], [7.691, 2.003, 13.544], [9.313, 2.744, 8.932], [5.052, 4.439, 16.86], [0.502, 9.185, 8.371], [8.93, 4.128, 19.566], [4.999, 4.245, 23.504], [2.523, 2.489, 25.262], [5.332, 5.994, 25.316], [10.582, 2.487, 25.317], [2.523, 5.992, 25.263], [1.42, 7.02, 16.149], [7.718, 5.938, 14.604], [3.889, 9.491, 23.789], [7.772, 9.493, 25.261], [6.477, 7.74, 24.891], [1.225, 4.237, 24.892], [4.999, 0.742, 23.505], [2.471, 7.742, 23.304], [1.224, 7.738, 24.891], [8.7, 7.951, 19.378], [0.861, 0.621, 19.528], [1.228, 0.738, 24.892], [9.14, 9.49, 23.789], [1.152, 5.975, 21.007], [6.341, 6.024, 21.635], [10.252, 0.739, 23.504], [4.891, 2.597, 19.768], [7.722, 7.738, 23.304], [3.631, 4.314, 19.83], [2.523, 9.49, 25.262], [3.553, 1.019, 19.584], [7.773, 5.993, 25.264], [2.218, 5.525, 14.117], [3.534, 9.481, 21.536], [7.579, 4.24, 21.204], [6.479, 9.271, 17.369], [6.412, 9.47, 21.159], [2.24, 7.757, 21.261], [2.29, 4.272, 21.276], [3.888, 5.994, 23.79], [6.474, 0.74, 24.892], [5.331, 9.491, 25.316], [7.769, 2.49, 25.261], [2.505, 6.849, 17.922], [10.127, 9.528, 19.913], [10.582, 5.988, 25.314], [2.472, 4.241, 23.306], [9.614, 10.282, 17.421], [9.138, 2.488, 23.79], [9.139, 5.989, 23.789], [5.329, 2.494, 25.317], [8.928, 9.395, 21.624], [3.598, 2.483, 21.671], [8.721, 0.644, 19.688], [10.249, 4.236, 23.505], [8.824, 2.472, 21.648], [3.889, 2.493, 23.789], [7.721, 0.74, 23.305], [1.297, 5.29, 18.25], [6.474, 4.242, 24.893], [0.371, 1.209, 16.498], [7.719, 4.242, 23.306], [8.873, 6.032, 21.486], [2.472, 0.743, 23.304], [10.25, 7.74, 23.502], [7.515, 7.751, 21.172], [0.792, 7.947, 18.947], [6.201, 1.0, 19.374], [7.361, 0.798, 21.213], [1.146, 2.679, 21.058], [5.0, 7.743, 23.503], [10.582, 9.488, 25.316], [2.291, 0.788, 21.092], [3.611, 6.02, 21.768], [4.955, 5.871, 20.207], [6.151, 7.341, 19.438], [5.843, 8.983, 15.086], [3.507, 8.485, 15.027], [8.287, 3.898, 17.479], [3.47, 7.347, 19.674], [4.586, 3.974, 15.362], [4.927, 3.148, 17.791], [7.583, 0.517, 17.801], [4.13, 5.736, 17.353], [3.621, 1.822, 14.335], [1.85, 2.389, 15.746], [6.608, 5.14, 16.723], [3.198, 8.809, 17.579], [4.813, 9.525, 19.32], [10.306, 2.779, 17.613], [10.073, 8.194, 16.701], [7.282, 7.127, 17.76], [6.254, 4.395, 19.646], [6.289, 2.54, 21.365], [4.291, 5.424, 13.892], [1.039, 9.368, 21.322], [10.082, 2.348, 19.769], [7.41, 4.928, 12.924], [5.887, 6.621, 14.454], [9.134, 5.914, 17.514], [1.932, 7.7, 13.632], [7.916, 7.626, 15.814], [9.815, 1.571, 14.926], [10.106, 6.016, 19.53], [1.009, 4.54, 16.049], [7.752, 9.747, 13.172]]}, "run_times": ["melt and quench of 2 cells with the learned potential PET-MAD, 64 runs (174 atoms): 2,218 to 4,965 s each on 4 vCPUs (AMD EPYC, Intel Xeon).", "r²SCAN relaxation, 128 runs (174 atoms): 149 to 1,180 s each on 16 vCPUs (AMD EPYC, Intel Xeon).", "HSE06 single point, 4 runs (174 atoms): 470 to 795 s each on 16 vCPUs (AMD EPYC, Intel Xeon)."]}